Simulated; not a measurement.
{"formula": "Pd2AuGa2", "space_group": "P4/mbm", "property": "optical response and colour of a metal", "method": {"name": "r²SCAN", "program": "dft", "known_error": "In our tests on 21 metals, its reflectance near 633 nm missed the measured one by 4 percentage points in the median, but by 19 to 28 in copper, TiN and AuAl₂, and in an earlier test by 38 in VN."}, "notes": ["The spectrum is that of independent particles, without local fields or spin–orbit coupling. The free electrons' damping isn't calculated, but taken as 0.1 eV. The transitions between bands are smeared by 0.1 eV, and their lifetimes, which would smooth peaks and dips, are left out.", "A reflectance is a flat surface's at normal incidence, and the colour is that of its mirror reflection in daylight. They and ε are means over polarisations. The film is free-standing and has that mean ε, and the sunlight is AM1.5G. The sphere is far smaller than the wavelength, and a value for a range is a mean over photon energy. The dip is the lowest clear local minimum from 390 to 750 nm, and its place is only rough.", "r²SCAN puts the filled d bands of Au too high, so any transitions from them begin too low, in a true metal by some tenths of an eV.", "The lowest plasmon is taken as the first energy at which ε₁ rises through zero with an ε₂ under 2, or under 5 if that zero is sharp. The strongest peak of energy loss can lie far higher. Over 8 eV ε₁ often grazes zero, so the plasmon can be many eV wide, and another zero could have counted. Its energy hasn't been tested against measurement."], "values": {"unscreened_plasma_energy_of_free_electrons_eV": 5.67, "least_unscreened_plasma_energy_over_polarisations_eV": 5.43, "polarisation_of_plasmon_and_onset": "along c", "lowest_plasmon_eV": 12.42, "interband_onset_eV": null, "reflectance_percent": {"450 nm": 55, "550 nm": 54, "633 nm": 50, "650 nm": 50}, "permittivity_at_633_nm": {"ε1": 1.3, "ε2": 17}, "dip_in_reflectance": {"wavelength_nm": 670, "reflectance_percent": 49}, "interband_ε2": {"0.5 eV": 33, "0.75 eV": 26, "1 eV": 26, "1.25 eV": 27, "1.5 eV": 14, "2 eV": 17, "3 eV": 10, "5 eV": 6.3}, "colour_CIELAB": {"L*": 78, "a*": -1, "b*": -2, "C*": 2}, "sunlight_absorbed_by_an_opaque_piece_percent": 39, "daylight_through_a_10_nm_film_percent": 24, "width_of_hyperbolic_range_eV": 0.0, "absorption_of_a_small_sphere_in_water_um2_per_um3": {"400 to 700 nm": 18, "700 to 1350 nm": 6.7}, "mean_interband_ε2_from_800_to_2500_nm": 25}, "structure": {"cell": {"a": 7.137, "c": 3.019}, "sites": [["Pd", "4g", 0.1485, 0.6485, 0], ["Au", "2b", 0, 0, 0.5], ["Ga", "4h", 0.354, 0.854, 0.5]], "relaxed_in": "r²SCAN", "starting_structure": "a calculated one from the Alexandria database"}, "ground_state": {"method": "r²SCAN", "program": "dft", "energy_above_hull_meV_per_atom": 48, "magnetic_order": "none"}, "notes_on_the_results": {"notes": ["The free electrons' plasma energy is 5.67 eV (5.4 across c and 6.1 along c). The plasmon is given for light polarised along c, where the crystal conducts best. That polarisation's ε₁ first rises through zero at 2.45 eV, but with an ε₂ of 9.1 that is too damped to count as a plasmon. The lowest zero that is sharp, or has little loss, is the plasmon at 12.42 eV.", "Up to 8 eV, the mean ε₂ of the transitions between bands has local peaks of 18 at 2.2 eV and 7.5 at 6.2 eV. For light polarised along c, the ε₂ of the transitions between bands is already over 1 at 0.3 eV, the lowest energy that is looked at, so no onset is given. A clear window, in which it stays under 1 just above the plasmon, is looked for only where the plasmon lies under 5 eV.", "At 633 nm, by axis, ε is 3.6 + 18i across c and −3.2 + 13i along c. Depending on the polarisation, it reflects 49% across c and 53% along c, a contrast of 3 points by the unrounded values.", "The absorption of a small sphere of it in water has no strong, clear peak between 0.5 and 5 eV, but rises to 53 μm² per μm³ by 5 eV. The sphere's plasmon needs ε₁ near −3.5 and a small ε₂.", "From 3.25 eV to 4.64 eV, ε₁ is negative for one polarisation and positive for another, and that is the widest of several such stretches. But to count as hyperbolic it has to be larger in size than ε₂ in both, and no such range is 0.05 eV wide. Within that stretch it comes nearest at 3.68 eV, where ε is −2.7 + 8.0i across c and 2.0 + 5.9i along c."]}, "run_times": {"this_property": ["r²SCAN single point with independent-particle optics (10 atoms, 400 k-points, 200-point k-mesh for the optics, 149 bands, k·p interpolation between the k-points): 93 s on 4 vCPUs (AMD EPYC)."]}}